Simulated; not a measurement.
{"formula": "Hf2Ru3Ga2", "space_group": "C2/m", "property": "plasma frequency and Fermi velocity", "method": {"name": "r²SCAN", "program": "The DFT code and BoltzTraP2 26.3.1", "known_error": "In our tests on 28 metals, its plasma frequencies missed the measured ones by 13% in the median and were mostly too high, most of all in the magnets Fe and FeSn, at 1.7 and 2.6 times the measured."}, "notes": ["BoltzTraP2 interpolated the bands from 1397 irreducible k-points. The sums over the Fermi surface are at 300 K, without spin–orbit coupling. The plasma frequency is Drude's, unscreened. All electrons are taken to have one mean free path λ, which isn't calculated. Correlations that make electrons heavier are left out."], "structure": {"cell": {"a": 7.83, "b": 4.491, "c": 7.413, "beta": 120.28}, "sites": [["Hf", "4i", 0.2547, 0, 0.8389], ["Ru", "2a", 0, 0, 0], ["Ru", "4i", 0.4678, 0, 0.278], ["Ga", "4i", 0.1912, 0, 0.3916]], "relaxed_in": "r²SCAN", "starting_structure": "a calculated one from the Alexandria database"}, "values": {"plasma_frequency_eV": 3.21, "rms_fermi_velocity_1e5_m_per_s": 3.45, "resistivity_times_mean_free_path_1e-16_ohm_m2": 17.9, "lowest_plasma_frequency_eV": 2.93, "highest_plasma_frequency_eV": 3.69, "resistivity_times_mean_free_path_along_best_axis_1e-16_ohm_m2": 13.9, "resistivity_times_mean_free_path_along_worst_axis_1e-16_ohm_m2": 21.9}, "ground_state": {"method": "r²SCAN", "program": "dft", "energy_above_hull_meV_per_atom": 89, "magnetic_order": "none"}, "notes_on_the_results": {"notes": ["The plasma frequency is 3.69 eV at 10° from the normal to the ab plane, 2.96 at 10° from a and 2.93 along b, with a root mean square of 3.21. On their own k-mesh, these sums have 0.53 states per eV and atom at the Fermi level.", "The resistivity times λ is 13.9 × 10⁻¹⁶ Ω m² at 5° from the normal to the ab plane, 19.9 along b and 21.9 at 5° from a, with a harmonic mean of 17.9."]}, "run_times": {"this_property": ["r²SCAN single point with band energies, 5 runs (7 atoms, 405 k-points): from 13 s (bands at 320 k-points) to 23 s (bands at 184 k-points) on 16 vCPUs, summing to 85 s.", "BoltzTraP2, band interpolation and Boltzmann transport, 3 runs (7 atoms): from 2 s (3 bands, 184 irreducible k-points) to 8 s (4 bands, 1,397 irreducible k-points) on 4 vCPUs (AMD EPYC), summing to 13 s.", "Together these used 24 vCPU-minutes."]}}